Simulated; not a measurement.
{"formula": "RbZnScF6", "space_group": "Imma", "property": "electric field gradients and quadrupole couplings", "method": {"name": "r²SCAN", "program": "dft", "known_error": "In our tests on 74 crystals, 83 quadrupole couplings of various elements lay typically 10% from the measured ones, and within 25% four times in five, though small ones can be far off."}, "notes": ["The gradients are for atoms at rest. Vzz is the tensor's principal value of largest size. A coupling is the size of eQVzz/h, for the isotope's tabulated quadrupole moment Q (Stone, IAEA, INDC(NDS)-0833, 2021). A site's number counts its element's sites in the structure's order.", "The remaining notes are on the crystal's structure and ground state.", "The gap of a halide in r²SCAN is typically 25 to 35% too narrow, by our tests."], "caution": "Some of these results are doubtful; see the notes after them.", "values": {"sites": {"Rb": {"Vzz_1e21_V_per_m2": -1.8, "asymmetry": 0.47, "isotope": "87Rb", "quadrupole_coupling_size_MHz": 5.8, "highest_NQR_line_MHz": 3.01}, "Zn": {"Vzz_1e21_V_per_m2": -4.37, "asymmetry": 0.23, "isotope": "67Zn", "quadrupole_coupling_size_MHz": 12.9, "highest_NQR_line_MHz": 3.83}, "Sc": {"Vzz_1e21_V_per_m2": 2.39, "asymmetry": 0.89, "Vzz_axis": "towards a neighbouring F", "isotope": "45Sc", "quadrupole_coupling_size_MHz": 12.7, "highest_NQR_line_MHz": 2.49}, "F1": {"Vzz_1e21_V_per_m2": 8.32, "asymmetry": 0.51}, "F2": {"Vzz_1e21_V_per_m2": 3.8, "asymmetry": 0.34}, "F3": {"Vzz_1e21_V_per_m2": 4.59, "asymmetry": 0.47}}}, "structure": {"cell": {"a": 7.302, "b": 7.626, "c": 10.705}, "sites": [["Rb", "4e", 0, 0.25, 0.5787], ["Zn", "4c", 0.25, 0.25, 0.25], ["Sc", "4a", 0, 0, 0], ["F", "4e", 0, 0.25, 0.3146], ["F", "4e", 0, 0.25, 0.9329], ["F", "16j", 0.2009, 0.0576, 0.12]], "relaxed_in": "r²SCAN", "starting_structure": "a calculated one from the Alexandria database"}, "ground_state": {"method": "r²SCAN", "program": "dft", "energy_above_hull_meV_per_atom": 31, "magnetic_order": "none"}, "notes_on_the_results": {"notes": ["Where the asymmetry is near 1, Vzz's sign and axis say little."]}, "run_times": {"this_property": ["r²SCAN single point with electric field gradients (18 atoms, 5×5×5 k-mesh): 22 s on 4 vCPUs (Intel Xeon)."]}}